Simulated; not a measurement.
{"formula": "MgGaF5", "space_group": "C222_1", "property": "point defect", "of": {"defect": "interstitial Mg"}, "method": {"name": "HSE06 supercell at one k-point, with the atoms held where r²SCAN left them after a search in PBEsol, and corrected for its size", "program": "VASP 6.6.1, with our DFT code for the band gap and the permittivities, and pydefect 0.10.1 for the correction"}, "notes": ["Charges from +2 to 0 were calculated, in a supercell of 84 atoms whose images lie 10.0 Å apart. There, at one mean-value k-point, away from Γ, VASP relaxed six defect structures with PBEsol, and then, with r²SCAN, the best at each charge that the defect held. A relaxation stops, often at its first step in the second functional, once it is predicted to gain under 4 meV more in the first or 8 meV in the second, and that gain is counted. One that runs out of steps may have up to 50 meV left. The size correction (after Kumagai and Oba) uses a static permittivity of 5.5 to 6.5 by axis.", "Only its likeliest places were calculated, so a lower one may have been missed. Only the nearest neighbours are listed, so longer bonds may be left out.", "The remaining notes are on the crystal's structure and ground state.", "The gap of a halide in r²SCAN is typically 25 to 35% too narrow, by our tests."], "caution": "Some of these results are doubtful; see the notes after them.", "values": {"host_band_gap_eV": 8.34, "stable_charges": [2, 1, 0], "further_charges_may_be_stable": true, "transition_levels": [{"charges": "+2/+1", "above_valence_band_eV": 6.88, "below_conduction_band_eV": 1.45}, {"charges": "+1/0", "above_valence_band_eV": null, "below_conduction_band_eV": null}]}, "structure": {"cell": {"a": 4.744, "b": 14.141, "c": 4.575}, "sites": [["Mg", "4b", 0, 0.1887, 0.25], ["Ga", "4b", 0, 0.4083, 0.25], ["F", "4a", 0.6626, 0, 0], ["F", "8c", 0.1716, 0.3026, 0.0338], ["F", "8c", 0.1953, 0.1018, 0.9973]], "relaxed_in": "r²SCAN", "starting_structure": "a calculated one, made by putting other elements into a structure from the Materials Project or the Crystallography Open Database and relaxing it with the learned potential PET-OMat"}, "ground_state": {"method": "r²SCAN", "program": "our DFT code", "energy_above_hull_meV_per_atom": 17, "magnetic_order": "none"}, "notes_on_the_results": {"notes": ["VASP then ran HSE06 on two of the defect's structures and on the perfect cell, with the atoms held. Those are the states that were stable in r²SCAN or might become so, and the hybrid hasn't tested any other charge. The valence-band top is the perfect cell's highest level, moved by r²SCAN's step from its k-point to the true top, and the gap of 8.3 eV is HSE06's by our DFT code.", "As the Fermi level rises through the gap, the defect's charge goes from +2 to +1, then 0. (+2/+1) lies 6.88 eV above the valence-band top and 1.45 eV below the conduction-band bottom. (+1/0) isn't settled: at a charge of 0, a further electron may well be held like the one before it, but this method can't show by how much. It isn't known whether the defect can turn negative.", "Counting from the valence-band top, the study from r²SCAN's energies, in the same gap, has (+2/+1) at 5.62 eV; (+1/0) not settled. That study's energy at a charge of +1 isn't plain r²SCAN's, whose self-interaction tends to spread a carrier. The trapped electron's energy is taken from its orbital, as calculated in the same structure without that carrier.", "At a charge of +2, it has 6 F at 1.95 Å. At a charge of +1, with one unpaired electron and 60% of the atoms' spin on one Ga, it has 6 F at 1.89 to 2.01 Å.", "With self-interaction taken out, the study in r²SCAN traps an electron 2.72 eV from the conduction-band bottom, at a charge of +1. Methods can differ by half an eV or more on such a carrier, even on one structure.", "HSE06 often makes so wide a gap too narrow, by a few tenths of an eV or, in the widest, by over 2 eV, so levels may lie further from one edge or both than is given, and one just inside the true gap may be missed."], "on_the_method": {"known_error": "This sort of defect wasn't checked systematically, but donors' levels deeper than 0.1 eV were 0.3 eV from measured ones on average, and anion vacancies' 0.5 eV."}}, "run_times": {"this_property": ["Our DFT code, r²SCAN single point (14 atoms, 75 k-points): 11 s on 4 vCPUs (Intel Xeon).", "Our DFT code, HSE06 single point (14 atoms, 36 k-points): 16 s on 16 vCPUs (AMD EPYC).", "Our DFT code, r²SCAN single point with band energies (14 atoms, 144 k-points, bands at 4 k-points): 12 s on 4 vCPUs (AMD EPYC).", "Our DFT code, r²SCAN DFPT Γ-point phonons, permittivity and Born charges with their ground state (14 atoms, 75 k-points, further k-points of its own for the field's response): 27 s on 16 vCPUs (AMD EPYC).", "pydefect, finite-size charge corrections, 13 runs: 2 to 4 s each on 4 vCPUs (AMD EPYC), summing to 37 s.", "Its runs, timed or not, include those on the perfect crystal, and the semilocal search for the defect's structures."]}}